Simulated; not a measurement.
{"formula": "BaCuAs", "space_group": "P6_3/mmc", "property": "Seebeck coefficient against doping and temperature", "of": {"carriers": "electrons"}, "method": {"name": "Boltzmann equation at a constant relaxation time, on HSE06's bands with spin–orbit coupling, as our own script fitted them to its levels and r²SCAN's", "program": "The DFT code and BoltzTraP2 26.3.1", "known_error": "In our tests on five undoped semimetals at 300 K, it had the wrong sign in two, and missed the measured coefficients by 8 to 79 μV/K, while it gave another, Fe₂VAl, a false gap of about 1 eV. In later tests with the DFT code on ScAs and WSi₂, whose bands overlap by over 1 eV, it had the right signs, and missed their small coefficients by up to 7 μV/K. Our only test on a doped crystal whose bands overlap by over 0.1 eV in r²SCAN was Cu₃SbSe₄, which is really a semiconductor, and there it missed measured coefficients by up to 370 μV/K."}, "notes": ["BoltzTraP2 interpolated the bands from 117 k-points that symmetry leaves distinct, and misses further points near the edges by about 2 meV.", "The undoped values hang on the gap, and the coefficient above all on the assumption that electrons and holes have the same relaxation time.", "Each mass is that of one parabolic band with as many electrons and the same conductivity or Seebeck coefficient. Those are of the electrons alone, and count the undoped crystal's own among them.", "The values without an axis are for grains of all orientations side by side.", "While one sign of carrier conducts, the coefficient depends on how the relaxation time changes with energy, and not on its length. The second set of values has scattering in proportion to the density of states, which in doped crystals missed measurements by more, nearly always falling short, and sometimes had the wrong sign.", "Doping only moves the Fermi level in the static crystal's bands, which is crude at 10²¹ per cm³. Phonon drag and polarons are left out, and whether the crystal can be so doped or so heated isn't calculated."], "caution": "Some of these results are doubtful; see the notes after them.", "structure": {"cell": {"a": 4.315, "c": 9.19}, "sites": [["Ba", "2a", 0, 0, 0], ["Cu", "2c", "1/3", "2/3", 0.25], ["As", "2d", "1/3", "2/3", 0.75]], "relaxed_in": "r²SCAN+rVV10", "starting_structure": "a calculated one from the Materials Project"}, "values": {"net_doping_per_cm3": [1e+18, 1e+19, 1e+20, 1e+21], "seebeck_coefficient_microvolt_per_K": {"300 K": [-102, -262, -108, -31], "600 K": [11, -112, -176, -67], "900 K": [24, -18, -186, -102]}, "seebeck_coefficient_with_scattering_by_density_of_states_microvolt_per_K": {"300 K": [179, -139, -69, -4], "600 K": [110, 87, -93, -10], "900 K": [90, 85, -27, -22]}, "seebeck_coefficient_by_axis_microvolt_per_K": {"a": {"300 K": [-60, -259, -108, -33], "600 K": [40, -83, -176, -72], "900 K": [51, 10, -181, -110]}, "c": {"300 K": [-284, -270, -107, -27], "600 K": [-142, -226, -175, -51], "900 K": [-121, -154, -203, -73]}}, "conductivity_over_relaxation_time_1e18_per_ohm_m_s": {"300 K": [0.19, 0.71, 6.5, 45], "600 K": [1.3, 1.4, 6.1, 44], "900 K": [3.4, 3.4, 6.2, 42]}, "conductivity_over_relaxation_time_by_axis_1e18_per_ohm_m_s": {"a": {"300 K": [0.23, 0.79, 7.2, 51], "600 K": [1.6, 1.6, 6.8, 51], "900 K": [4.4, 4.2, 7.1, 49]}, "c": {"300 K": [0.1, 0.56, 5.1, 32], "600 K": [0.63, 0.84, 4.7, 30], "900 K": [1.6, 1.7, 4.4, 27]}}, "undoped_seebeck_coefficient_microvolt_per_K": {"300 K": 51, "600 K": 26, "900 K": 29}, "undoped_seebeck_coefficient_with_scattering_by_density_of_states_microvolt_per_K": {"300 K": 192, "600 K": 111, "900 K": 91}, "undoped_seebeck_coefficient_by_axis_microvolt_per_K": {"a": {"300 K": 85, "600 K": 54, "900 K": 55}, "c": {"300 K": -158, "600 K": -127, "900 K": -117}}, "undoped_conductivity_over_relaxation_time_1e18_per_ohm_m_s": {"300 K": 0.19, "600 K": 1.3, "900 K": 3.4}, "undoped_conductivity_over_relaxation_time_by_axis_1e18_per_ohm_m_s": {"a": {"300 K": 0.25, "600 K": 1.7, "900 K": 4.4}, "c": {"300 K": 0.081, "600 K": 0.62, "900 K": 1.6}}, "undoped_carriers_of_each_sign_per_cm3": {"300 K": 8.6e+17, "600 K": 7.6e+18, "900 K": 2.3e+19}, "fermi_level_above_the_conduction_band_bottom_eV": {"300 K": [-0.07, -0.01, 0.08, 0.34], "600 K": [-0.1, -0.07, 0.05, 0.33], "900 K": [-0.12, -0.11, 0.01, 0.3]}, "conductivity_mass_in_electron_masses": {"300 K": [0.4, 0.41, 0.43, 0.63], "600 K": [0.45, 0.45, 0.47, 0.64], "900 K": [0.5, 0.5, 0.52, 0.67]}, "seebeck_mass_in_electron_masses": {"300 K": [0.83, 0.83, 0.85, 1.0], "600 K": [0.86, 0.86, 0.88, 1.1], "900 K": [0.93, 0.93, 0.95, 1.2]}, "highest_power_factor_over_relaxation_time_1e10_W_per_m_K2_s": {"300 K": 7.8, "600 K": 20, "900 K": 44}, "doping_at_that_power_factor_per_cm3": {"300 K": 7e+19, "600 K": 2e+20, "900 K": 1e+21}, "seebeck_coefficient_at_that_power_factor_microvolt_per_K": {"300 K": -134, "600 K": -129, "900 K": -102}, "gap_of_these_bands_eV": 0.1}, "ground_state": {"method": "r²SCAN+rVV10", "program": "dft", "energy_above_hull_meV_per_atom": 0, "magnetic_order": "none"}, "notes_on_the_results": {"notes": ["The bands are r²SCAN's, corrected by a fit to HSE06's own levels at 45 k-points. Near the edges the fit misses a point that is left out of it by about 7 meV, on average.", "The bands have a gap of 0.10 eV, against an overlap of 0.25 eV in r²SCAN with spin–orbit coupling. A narrow gap or an overlap can change much with the method, and these results with it. HSE06 was made self-consistent on a thin k-mesh, which can widen a narrow gap by about 0.05 eV.", "Within 0.3 eV of their bottom, the conduction bands have minima at M (3 valleys). Valleys with a barrier of under 15 meV between them count as one.", "If the real crystal has a gap, even HSE06 may leave it too narrow or closed, since the structure was relaxed without one, which can move the bonds that set it.", "The undoped crystal's own electrons and holes change the coefficient by 10 μV/K or more up to 10¹⁹ per cm³ at 300 K, up to 10¹⁹ at 600 K and up to 10²⁰ at 900 K, and the second set's often at heavier doping and lower temperature too. Those values, of which some even have their sign reversed, hang on the gap, and on giving electrons and holes the same relaxation time.", "The highest power factor is sought among the dopings of 10¹⁷ to 10²¹ per cm³ that give the coefficient the carriers' own sign, and leave the Fermi level within 0.5 eV of the gap. At 900 K it is still rising at one of those limits."]}, "run_times": {"this_property": ["r²SCAN single point, 2 runs (6 atoms): 6 s (81 k-points) and 19 s (864 k-points) on 4 vCPUs (AMD EPYC).", "r²SCAN single point with band energies, 2 runs (6 atoms, 405 k-points): 13 s (bands at 8 k-points) and 21 s (bands at 128 k-points) on 4 vCPUs (AMD EPYC).", "r²SCAN single point with band energies (6 atoms, 405 k-points, bands at 380 k-points): 12 s on 16 vCPUs (AMD EPYC).", "r²SCAN+SOC single point with band energies, 5 runs (6 atoms, 500 k-points): from 10 s (bands at 8 k-points) to 27 s (bands at 116 k-points) on 16 vCPUs (AMD EPYC), summing to 88 s.", "Gaussian-process model of a hybrid's correction to the bands, 3 runs: 1 s each on 4 vCPUs (Intel Xeon), summing to 3 s.", "HSE06+SOC single point with band energies, 2 runs (6 atoms, 32 k-points, light settings): 70 s (bands at 16 k-points) and 81 s (bands at 21 k-points) on 16 vCPUs (AMD EPYC).", "BoltzTraP2, band interpolation and Boltzmann transport (6 atoms, 6 bands, 117 irreducible k-points): 10 s on 4 vCPUs (Intel Xeon).", "BoltzTraP2, band interpolation and search for valleys (6 atoms, 6 bands, 117 irreducible k-points): 8 s on 4 vCPUs (Intel Xeon).", "Together these used 72 vCPU-minutes."]}}